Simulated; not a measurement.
{"formula": "FrAl2F7", "space_group": "P2/m", "property": "band gap", "method": {"name": "HSE06, without phonons or spin–orbit coupling, but for the values that name the coupling", "program": "dft"}, "notes": ["The change that spin–orbit coupling makes to the gap is from HSE06 made self-consistent with it.", "Coordinates of k are in the reciprocal axes of the conventional cell.", "The remaining notes are on the crystal's structure and ground state.", "Nearly all the compounds of Fr from which the hull is built are copies of like elements' compounds, so a missing competing phase is likelier than usual."], "structure": {"cell": {"a": 5.819, "b": 3.673, "c": 7.378, "beta": 104.68}, "sites": [["Fr", "1a", 0, 0, 0], ["Al", "2n", 0.3149, 0.5, 0.5985], ["F", "1f", 0, 0.5, 0.5], ["F", "2m", 0.312, 0, 0.5867], ["F", "2n", 0.299, 0.5, 0.8267], ["F", "2n", 0.3586, 0.5, 0.3553]], "relaxed_in": "r²SCAN", "starting_structure": "a guess, made by putting other elements into another crystal's structure, with its cell estimated from like compounds, by learned potentials and a fit to DFT's volumes"}, "values": {"band_gap_eV": 8.72, "gap_type": "indirect", "valence_top_at": "zone-boundary point k = (0, 0.5, 0.5)", "conduction_bottom_at": "Γ", "least_direct_gap_eV": 8.93, "least_direct_gap_at": "Γ", "band_gap_with_spin_orbit_eV": 8.52, "gap_type_with_spin_orbit": "direct, or nearly so", "least_direct_gap_with_spin_orbit_eV": 8.52}, "ground_state": {"method": "r²SCAN", "program": "dft", "energy_above_hull_meV_per_atom": 39, "band_gap_eV": 7.48, "band_gap_with_spin_orbit_eV": 7.41, "magnetic_order": "none"}, "notes_on_the_results": {"on_the_method": {"known_error": "In our tests on 19 halides to which it gave over 6 eV, HSE06 was 2 eV narrower than the measured gap on average."}}, "run_times": {"this_property": ["HSE06 single point with band energies, 2 runs (10 atoms): 8 s (30 k-points, bands at 1 k-point) and 14 s (36 k-points, bands at 4 k-points) on 16 vCPUs (Intel Xeon).", "HSE06+SOC single point with band energies (10 atoms, 30 k-points, bands at 1 k-point): 1.9 min on 32 vCPUs (Intel Xeon).", "Together these used 66 vCPU-minutes."]}}